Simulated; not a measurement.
{"formula": "AgGaTe2", "space_group": "I-42d", "property": "the electronic and static permittivities, Born charges and optical vibrations at Γ", "method": {"name": "the dielectric response, starting from the crystal as relaxed in revPBE+D3", "program": "our DFT code", "as_run": ["Our DFT code calculated the response to a field and the vibrations at Γ by perturbation theory in revPBE+D3, for the relaxed crystal. The k-mesh may be coarse for the vibrations. It wasn't refined further, since a small error in their forces would change the static permittivity by under 4%."], "in_general": "Perturbation theory gives the electronic permittivity and, except in most magnets, the Born charges. Where it can't take the ground state's functional, another stands in. Harmonic vibrations give the ions' part. Against measurements, r²SCAN's electronic permittivity was typically 5% off (HSE06's 2%), at worst 31% high or 66% low, and the top frequency 3%. Across 120 crystals, r²SCAN's static permittivity was typically 4% off below 20, and 21% above. Our DFT code gives the electrons' response and force constants. A repeat uses VASP. Our own scripts take slopes where runs give only forces or Berry phases, impose symmetry and sum rules, find the modes, and apply Gonze and Lee's formulas.", "caveats": ["In our tests r²SCAN's ε∞ was 7% above measurement in GaAs, but 29% in Cu₂O, whose band edge has d states."]}, "notes": ["Our DFT code calculated the response to a field and the vibrations at Γ by perturbation theory in revPBE+D3, for the relaxed crystal. The k-mesh may be coarse for the vibrations. It wasn't refined further, since a small error in their forces would change the static permittivity by under 4%."], "caution": "Some of these results are doubtful; see the notes after them.", "structure": {"cell": {"a": 6.302, "c": 11.979}, "sites": [["Ag", "4a", 0, 0, 0], ["Ga", "4b", 0, 0, 0.5], ["Te", "8d", 0.2662, 0.25, 0.125]], "relaxed_in": "revPBE+D3", "starting_structure": "a measured one from the Crystallography Open Database"}, "values": {"electronic_permittivity": null, "static_permittivity": null, "refractive_index": null, "birefringence": null, "lowest_optical_vibration_at_Γ_in_cm⁻¹": null, "highest_vibration_at_Γ_without_the_longitudinal_shift_in_cm⁻¹": null, "highest_vibration_at_Γ_with_the_longitudinal_shift_in_cm⁻¹": null}, "notes_on_the_results": {"notes": ["This tool's values are printed only as calculated, and are too unsure to count as results. The response to a field didn't converge with the k-points. Our DFT code puts the error of ε∞ at 3.2.", "Electronic permittivity ε∞, with the ions held: 11.51 in the plane of a and b and 11.84 along c, with a mean of 11.62. Well below the gap and above the vibrations, the mean gives a refractive index of 3.409, and the birefringence is 0.049, with the higher index for a field along c. In revPBE+D3, whose gaps are usually too narrow, the least direct gap is only 0.47 eV, so the index and the figures that follow from it may be too large. In our tests r²SCAN's ε∞ was 7% above measurement in GaAs, but 29% in Cu₂O, whose band edge has d states.", "Born charges in e, as means over directions: Ag +1.07, Ga +2.57, Te −1.82 (principal values −2.58, −1.58 and −1.31).", "Static permittivity, with the ions free and the cell held: 13.4 in the plane of a and b and 14.0 along c, with a mean of 13.6. Of the 2.00 that the ions add to the mean, 0.45 comes from the vibration at 205 cm⁻¹ (kinetic energy 60% Ga and 40% Te), 0.45 from that at 203 cm⁻¹ (56% Ga and 44% Te) and 0.44 from that at 209 cm⁻¹ (74% Ga and 26% Te). The lowest vibration that adds 0.1 or more is at 123 cm⁻¹ (65% Ag, 23% Te and 12% Ga), and adds 0.14. The polar vibrations' mean frequency, weighted by what each adds and taken over inverse squares, is 177 cm⁻¹. That leaves out those under 123 cm⁻¹, which together add only 0.10.", "Optical vibrations at Γ, without the longitudinal shift, in cm⁻¹: 16* (×2), 47*, 54, 60* (×2), 123* (×2), 129, 133, 135, 142*, 144, 149* (×2), 203*, 205* (×2), 208, 209* (×2). Those marked * are infrared-active. The lowest one's kinetic energy is 50% Ag and 45% Te, and the highest one's 74% Ga and 26% Te. With the field that a long polar wave brings, the highest frequency in any direction is 219 cm⁻¹.", "The lowest frequency is too near zero to tell whether the crystal would distort, since for such a vibration a real one under 20 cm⁻¹ can't be told from an imaginary one."], "on_the_method": {"caveats": ["This tool's values are printed only as calculated, and are too unsure to count as results.", "In revPBE+D3, whose gaps are usually too narrow, the least direct gap is only 0.47 eV, so the index and the figures that follow from it may be too large.", "The lowest frequency is too near zero to tell whether the crystal would distort, since for such a vibration a real one under 20 cm⁻¹ can't be told from an imaginary one."]}}, "run_times": {"this_calculation": ["Our DFT code, revPBE+D3 DFPT Γ-point phonons, permittivity and Born charges with their ground state (8 atoms, 200 k-points, 800-point k-mesh for the field's response in a reduced basis): 3.0 min on 16 vCPUs (AMD EPYC).", "Our DFT code, revPBE+D3 DFPT permittivity and Born charges with their ground state (8 atoms, 800 k-points, 1,920-point k-mesh for the field's response in a reduced basis): 3.7 min on 32 vCPUs (AMD EPYC).", "Together these used 2.8 vCPU-hours."]}}